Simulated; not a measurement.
{"fragment": "Mo((CH3)3CNH)((CH3)3CN)(NH3)", "formula": "MoC8H22N3", "face": "β-Mo₂N(001)", "about": "Part of a network of reactions for the thermal atomic layer deposition of Mo2N on itself. The slab was cut from the crystal at rev-vdW-DF2's lattice (a = 4.244, c = 7.987 Å), and is 10.3 Å thick, with its lowest 67% of atoms held and Mo and N outermost. In rev-vdW-DF2 it had the lowest surface energy of 12 endings with the film's own formula, of 8 low-index faces that aren't polar, each in its smallest cell. In rev-vdW-DF2's tests of this slab with Cl, CO and an adatom, a finer k-mesh than the energies' moved an energy of adsorption by up to 0.03 eV (1.3%), a wider cell (where the site was the same) by 0.01 eV (0.4%), and more held layers by 0.01 eV (0.6%), where the percentages are of those energies' mean size. In rev-vdW-DF2 3.5% of the bulk crystal's phonon modes are imaginary, down to 125i cm⁻¹, so it may distort, though this slab didn't. By that functional's static energies this ending would take up more N wherever the film is stable, so a lone fragment here binds to a face that would probably be partly covered. Vibrations are taken on a rigid slab, so by the reduced mass the stretch of a bond to one of its N, other than H's, can be a quarter or more too low. The film is taken to be this form of the crystal, though it may grow in another, or be amorphous.", "method": "Plane-wave PAW DFT. rev-vdW-DF2 made the structures and vibrations, from starts that learned potentials proposed, and r²SCAN+rVV10, optB88-vdW and RPBE are single points on those structures. optB88-vdW is close kin to rev-vdW-DF2, so their agreement shows little, and RPBE has no dispersion, so it binds large fragments too weakly. A star marks what is adsorbed. Each fragment is alone in its cell on a clean face, where a film that grows is crowded and rough. Energies are electronic, with no zero-point energy unless they say so. The slab is Mo108N54, with its lowest 108 atoms held, in a cell of 1.62 nm² by 27.5 Å, with a dipole correction. Its k-mesh is 2×2 shifted for structures and 2×2 shifted for energies, which are extrapolated from a Gaussian smearing of 0.2 eV. Each energy had a search for lower electronic states. rev-vdW-DF2's also tested for a magnet, and the other methods have spin only where it found one. Free molecules and solids were relaxed in rev-vdW-DF2 too, in cells and meshes of their own, and each method has one cutoff for them and the slab. Atoms count as bonded within 1.22 times the sum of their covalent radii plus 0.1 Å, and hollows of different stacking aren't told apart. Wavenumbers are with the slab held still, so by the reduced mass the stretch of a bond to one of its atoms is too low, by up to about half where that atom is much the lighter.", "search": "The learned potential PET-MAD relaxed 112 starts, which were made by docking it at random sites. It then tried 96 changes to the lowest. Another learned potential relaxed 144 more starts. DFT relaxed 4 of the proposed structures.", "known_errors": ["Against 9 binding energies of H, O and small molecules on Ru, Rh and Ir, derived from measurements, the mean absolute error was 0.33 eV (29% of the mean size) in rev-vdW-DF2, 0.49 (43%) in r²SCAN+rVV10, 0.33 (29%) in optB88-vdW and 0.29 (25%) in RPBE. In rev-vdW-DF2, all of them were too strong. RPBE's error is mostly that of NH₃ and two alkanes, which it binds too weakly or not at all. In rev-vdW-DF2, 7 differences between them of over 0.2 eV (0.61 on average) were 25% off, and 100% had the right sign. So rev-vdW-DF2 missed our pass mark (0.2 eV and 25%, with differences under 50% off and 85% right in sign). Trends between faces are barely tested. No measured case had a halogen, a precursor or a large ligand, or was on Mo or a compound.", "In all 26 whole reactions that were checked against tabulated enthalpies (of metal halides, carbonyls and RuO₄), all four methods put the way from the gaseous precursor to the film too far uphill, by a mean 1.6 to 1.9 eV a molecule (47% to 57% of the mean size). Their spread doesn't show this error, and how it's shared among the steps is unknown.", "A random 75 early fragments were searched again, about three times as hard and from another seed. In rev-vdW-DF2 that found a state over 0.1 eV lower (3% of a mean formation energy) in 6 of them, by at most 0.8 eV. The larger ones among them had had about 50 to 65 starts on PET-MAD, where later ones have 112."], "first_starts_that_became_something_else_on_PET-MAD": {"Mo((CH3)3CNH)((CH3)3CN)* + NH3*": 5, "Mo((CH3)3CNH)(NH3)* + (CH3)3CN*": 1}, "formation_energy_eV": {"reaction": "Mo(solid) + 8 CH4(g) + 3 NH3(g) → Mo((CH3)3CNH)((CH3)3CN)(NH3)* + 9.5 H2(g)", "rev-vdW-DF2": 2.42, "r²SCAN+rVV10": 2.84, "optB88-vdW": 2.07, "RPBE": 6.72, "range": "4.65 eV, 132% of their mean size (0.77 eV without RPBE)", "signs": "agree"}, "in_rev-vdW-DF2": {"bonded": "Mo to 4 Mo; N to 1 Mo (×2)", "bonds_to_the_slab_Å": {"Mo1–Mo(s)": [2.42, 2.8, 2.81, 3.19], "N15–Mo(s)": [2.18], "N30–Mo(s)": [2.06]}, "own_bonds_Å": {"C2–C6": 1.54, "C6–C7": 1.54, "C6–C11": 1.53, "Mo1–N15": 2.18, "C6–N15": 1.5, "C17–C21": 1.54, "C21–C22": 1.54, "C21–C26": 1.54, "Mo1–N30": 1.92, "C21–N30": 1.47, "Mo1–N31": 2.3}, "bader_charge_e": -0.38, "bader_charges_e": {"Mo1": 0.97, "C2": 0.02, "C6": 0.35, "C7": 0.0, "C11": 0.01, "N15": -1.13, "C17": 0.01, "C21": 0.38, "C22": 0.02, "C26": 0.02, "N30": -1.14, "N31": -1.05}, "work_function_eV": {"clean": 4.16, "with_it": 3.02}, "d_band_centre_of_the_bonded_atoms_when_clean_eV": -0.31, "largest_move_of_a_slab_atom_Å": 0.18, "wavenumbers_cm-1": "48 57 61 68 69 94 113 122 125 137 148 172 191 206 218 229 242 246 257 276 281 286 328 330 350 360 371 390 392 469 497 504 525 536 554 569 605 751 767 773 871 876 888 890 917 920 925 979 983 985 1006 1011 1141 1151 1165 1171 1183 1188 1192 1294 1301 1317 1322 1339 1349 1363 1390 1402 1414 1420 1421 1423 1425 1434 1441 1446 1448 1454 1565 1592 2746 2768 2879 2929 2932 2941 2946 2959 2963 2991 2995 2996 2997 3002 3004 3008 3014 3017 3225 3295 3387 3427", "poses_and_their_eV_above_it_on_the_structures_mesh": [["Mo to 4 Mo; N to 1 Mo (×2)", 0.0], ["Mo to 4 Mo; H to 1 Mo; N to 1 Mo (×2)", 0.08], ["Mo to 4 Mo; N to 1 Mo (×2)", 0.16], ["Mo to 4 Mo; N to 1 Mo (×2)", 0.23]], "structure_Å": "Mo1 0.00 0.00 1.67; C2 -0.44 -2.92 4.33; H3 -0.06 -1.96 4.72; H4 0.42 -3.59 4.14; H5 -1.06 -3.37 5.11; C6 -1.25 -2.69 3.04; C7 -1.83 -4.05 2.61; H8 -2.33 -4.55 3.46; H9 -1.06 -4.71 2.21; H10 -2.65 -3.89 1.86; C11 -2.39 -1.72 3.33; H12 -3.08 -2.14 4.08; H13 -2.01 -0.76 3.73; H14 -2.97 -1.50 2.42; N15 -0.34 -2.12 2.00; H16 0.57 -2.62 2.10; C17 -1.96 3.61 2.72; H18 -1.77 4.28 1.85; H19 -2.21 4.26 3.57; H20 -2.82 2.96 2.51; C21 -0.70 2.78 3.00; C22 -0.93 2.01 4.31; H23 -1.13 2.70 5.14; H24 -1.80 1.34 4.21; H25 -0.04 1.41 4.57; C26 0.50 3.73 3.17; H27 0.66 4.31 2.24; H28 1.43 3.16 3.36; H29 0.34 4.44 3.99; N30 -0.40 1.86 1.89; N31 1.62 -0.22 3.28; H32 1.36 -0.44 4.25; H33 2.26 -0.96 2.96; H34 2.17 0.64 3.27; Mo(s) -2.52 0.01 -0.28; Mo(s) 1.53 0.03 -0.20; Mo(s) -0.51 2.06 -0.15; Mo(s) -0.56 -2.05 -0.17"}, "doubts": ["Some of these results are doubtful; see the notes after them."], "notes_on_the_results": {"doubts": ["It had the program's warning on its electronic state: density in vacuum."]}, "run_times": ["a search for a fragment's poses with the learned potential PET-MAD (196 atoms): 1,962 s on 16 vCPUs (AMD EPYC).", "relaxations with a learned potential, and not DFT (196 atoms): 44 s on one shared H100.", "rev-vdW-DF2 relaxation of a slab, 5 runs (162 to 196 atoms): 446 to 1,734 s each on 16 vCPUs (AMD EPYC, Intel Xeon).", "rev-vdW-DF2 single point on a slab, with a search for lower electronic states, 3 runs (162 to 196 atoms): 73 to 887 s each on 16 vCPUs (AMD EPYC, Intel Xeon).", "r²SCAN+rVV10 single point on a slab, with a search for lower electronic states, 2 runs (162 to 196 atoms): 229 to 276 s each on 16 vCPUs (AMD EPYC).", "optB88-vdW single point on a slab, with a search for lower electronic states, 2 runs (162 to 196 atoms): 88 to 230 s each on 16 vCPUs (Intel Xeon).", "RPBE single point on a slab, with a search for lower electronic states, 2 runs (162 to 196 atoms): 68 to 102 s each on 16 vCPUs (AMD EPYC).", "rev-vdW-DF2 force constants of an adsorbate by finite differences in the DFT code, 6 runs (196 atoms): 1,673 to 3,841 s each on 16 vCPUs (AMD EPYC, Intel Xeon)."]}